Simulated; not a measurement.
{"formula": "Hf6RhAs2", "space_group": "P-62m", "property": "orbital make-up of the electronic states", "method": {"name": "r²SCAN, with Löwdin's projections of the states", "program": "our DFT code", "known_error": "In our tests on 61 crystals, our DFT code and VASP agreed within 0.05 eV on a centre and 1 point on a share nine times in ten, but another choice of orbitals often changes a share by 10 to 60% of itself, and typically moves a centre by 0.1 eV, or by 0.3 for an early metal's d and 0.7 for a metal's p."}, "notes": ["Our DFT code projects the states on free atoms' orbitals, made orthogonal by Löwdin's method, and our own script averages over energy, so counts and shares are approximate.", "A shell's centre is the mean energy of the middle 80% of its filled states, over all its element's atoms, and its marks are the means around their 10% and 90% points. Its count includes its share of the bonds, so a formally empty shell has one too.", "Energies are from the Fermi level, and states are counted down to −12 eV, or −17 for Hf 5d, As 4s and As 4p. A shell may have gaps between its marks, so its centre is a mean and needn't be a level. Weight in a distant band can pull a mark far out, and the centre too.", "Densities of states are of both spins, and are converged to about 5%, except beside narrow peaks and in dips. Those at the Fermi level are averaged over about 0.1 eV, so beside a steep edge they take in its tail.", "The rest of the states lies in shells that aren't named, such as most elements' outer s, or in no orbital, as between the atoms. Most metals' empty p shells aren't projected on, so their neighbours' counts and shares take in part of that weight.", "These states are calculated without spin–orbit coupling, which would split Hf 5d."], "structure": {"cell": {"a": 7.517, "c": 3.537}, "sites": [["Hf", "3f", 0.4105, 0, 0], ["Hf", "3g", 0.7439, 0, 0.5], ["Rh", "1a", 0, 0, 0], ["As", "2d", "1/3", "2/3", 0.5]], "relaxed_in": "r²SCAN", "starting_structure": "a calculated one from the Open Quantum Materials Database"}, "values": {"filled_shells": {"Hf 5d": {"electrons_per_atom": 3.1, "centre_eV": -2.15, "lower_mark_eV": -5.6, "upper_mark_eV": -0.4}, "Rh 4d": {"electrons_per_atom": 8.2, "centre_eV": -3.61, "lower_mark_eV": -4.5, "upper_mark_eV": -2.0}, "As 4s": {"electrons_per_atom": 1.5, "centre_eV": -12.01, "lower_mark_eV": -12.7, "upper_mark_eV": -9.2}, "As 4p": {"electrons_per_atom": 3.7, "centre_eV": -4.17, "lower_mark_eV": -5.9, "upper_mark_eV": -1.9}}, "states_at_the_fermi_level_per_eV_per_atom": 0.52, "mean_states_per_eV_per_atom_in_ranges_from_the_fermi_level": {"−1.5 to 0 eV": 0.83, "−0.3 to 0 eV": 0.6, "0 to 0.3 eV": 0.5, "0 to 1.5 eV": 0.54}, "shares_at_the_fermi_level_percent": {"Hf 5d": 82, "Rh 4d": 6, "As 4p": 2, "the rest": 10}, "states_at_the_fermi_level_per_eV_per_atom_of_its_element": {"Hf 5d": 0.65, "Rh 4d": 0.26, "As 4s": 0.008, "As 4p": 0.054}}, "ground_state": {"method": "r²SCAN", "program": "our DFT code", "energy_above_hull_meV_per_atom": 32, "magnetic_order": "none"}, "notes_on_the_results": {"notes": ["Within 1.5 eV of the Fermi level the density of states, per eV and atom and averaged over about 0.1 eV, is highest (1.12) at −1.00 eV. It stays above half of that from −1.83 to −0.08 eV, which reaches beyond those 1.5 eV. Within 1.5 eV of the Fermi level it is lowest (0.42) at +0.60 eV."]}, "run_times": {"this_property": ["Our DFT code, r²SCAN single point with density of states (9 atoms, 360 k-points, 1,900-point k-mesh for the density of states): 29 s on 16 vCPUs (AMD EPYC)."]}}